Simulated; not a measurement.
{"formula": "Sr2Co(CO3)F5", "space_group": "P2_1/c", "property": "band gap", "method": {"name": "HSE06, without phonons or spin–orbit coupling, but for the values that name the coupling", "program": "dft", "known_error": "In our tests on eight compounds of Cr, Fe, Co or Ni without moments, HSE06's gap was always wider than the measured one, by 0.5 to 2.3 eV, about as much as it lay above plain r²SCAN's."}, "notes": ["If this gap lies between the filled and the empty d levels of Co, HSE06 may overstate it, since in pyrite it sets such levels over 1 eV farther apart than GW does (Zhang and Jiang, 2021, Front. Chem. 9, 747972).", "Coordinates of k are in the reciprocal axes of the conventional cell."], "structure": {"cell": {"a": 5.471, "b": 8.708, "c": 13.425, "beta": 105.57}, "sites": [["Sr", "4e", 0.1917, 0.1089, 0.4028], ["Sr", "4e", 0.1916, 0.6387, 0.4118], ["Co", "4e", 0.2983, 0.6308, 0.6667], ["C", "4e", 0.3312, 0.126, 0.6426], ["O", "4e", 0.0957, 0.1211, 0.5908], ["O", "4e", 0.3788, 0.1319, 0.7422], ["O", "4e", 0.5037, 0.1251, 0.5945], ["F", "4e", 0.0197, 0.1298, 0.9332], ["F", "4e", 0.1773, 0.0294, 0.228], ["F", "4e", 0.1676, 0.7208, 0.2349], ["F", "4e", 0.3868, 0.7158, 0.0873], ["F", "4e", 0.4094, 0.009, 0.0853]], "relaxed_in": "r²SCAN+U (U = 2.3 eV on Co)", "starting_structure": "a calculated one from the Alexandria database"}, "values": {"band_gap_eV": 4.62, "gap_type": "indirect, but nearly direct", "valence_top_at": "Γ", "conduction_bottom_at": "zone-boundary point k = (0.5, 0, −0.5)", "least_direct_gap_eV": 4.64, "least_direct_gap_at": "Γ", "band_gap_with_spin_orbit_eV": 4.61}, "ground_state": {"method": "r²SCAN+U", "program": "dft", "energy_above_hull_meV_per_atom": 37, "band_gap_eV": 3.14, "magnetic_order": "none"}, "notes_on_the_results": {"notes": ["The gap with spin–orbit coupling is HSE06's, less the 0.01 eV that the coupling takes from the gap in r²SCAN on this structure."]}, "run_times": {"this_property": ["HSE06 single point with band energies (48 atoms, 18 k-points, bands at 7 k-points): 34 s on 32 vCPUs (AMD EPYC).", "r²SCAN single point, 2 runs (48 atoms): 13 s (72 k-points) and 15 s (20 k-points) on 16 vCPUs.", "r²SCAN single point with band energies, 2 runs (48 atoms, 20 k-points): 18 s (bands at 54 k-points) and 29 s (bands at 50 k-points) on 16 vCPUs.", "r²SCAN+SOC single point with band energies (48 atoms, 20 k-points, with a search for the band edges over many further k-points): 49 s on 16 vCPUs (Intel Xeon).", "Together these used 51 vCPU-minutes.", "Of these, the runs added for a hybrid functional (methods run: HSE06) used 18 vCPU-minutes.", "Of these, the runs added for a study of the band edges with spin–orbit coupling (methods run: r²SCAN, r²SCAN+SOC) used 33 vCPU-minutes.", "A calculation may also rest on runs that weren't added for it."]}}